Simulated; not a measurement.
{"formula": "AgP3Se6", "space_group": "C2", "property": "band gap", "method": {"name": "HSE06, without phonons or spin–orbit coupling, but for the values that name the coupling", "program": "dft", "known_error": "In our tests on 80 compounds of Cu or Ag, HSE06 missed the measured gap by 0.35 eV on average, and was usually too narrow."}, "notes": ["HSE06's band edges were sought on its k-mesh, at points where the ground state's bands lie at or near their edges, and where its own levels pointed to a narrower gap. So a place that symmetry doesn't fix is usually taken from those bands, and is only rough.", "Coordinates of k are in the reciprocal axes of the conventional cell."], "caution": "The crystal's structure or ground state is in some doubt; see the notes after the results.", "values": {"band_gap_eV": 1.43, "gap_type": "indirect", "valence_top_at": "zone-boundary point k = (0, 0, 0.5)", "conduction_bottom_at": "near k = (0.36, 1, −0.32)", "least_direct_gap_eV": 1.82, "least_direct_gap_at": "zone-boundary point k = (0, 0, 0.5)", "band_gap_with_spin_orbit_eV": 1.39}, "structure": {"cell": {"a": 6.254, "b": 11.385, "c": 6.98, "beta": 105.9}, "sites": [["Ag", "2a", 0, 0, 0], ["P", "2a", 0, 0.3367, 0], ["P", "4c", 0.0501, 0.6828, 0.1655], ["Se", "4c", 0.2197, 0.5225, 0.2793], ["Se", "4c", 0.2402, 0.341, 0.747], ["Se", "4c", 0.224, 0.1976, 0.2397]], "relaxed_in": "r²SCAN+rVV10", "starting_structure": "a calculated one, made by putting other elements into a structure from the Materials Project or the Crystallography Open Database and relaxing it with the learned potential PET-OMat"}, "ground_state": {"method": "r²SCAN+rVV10", "program": "dft", "energy_above_hull_meV_per_atom": 13, "band_gap_eV": 1.03, "magnetic_order": "none"}, "notes_on_the_results": {"notes": ["The gap with spin–orbit coupling is HSE06's, less the 0.04 eV that the coupling takes from the gap in r²SCAN on this structure.", "The remaining notes are on the crystal's structure and ground state.", "The crystal's relaxation moved far from the starting structure."]}, "run_times": {"this_property": ["HSE06 single point with band energies (10 atoms, 80 k-points, bands at 4 k-points): 58 s on 16 vCPUs (AMD EPYC).", "r²SCAN single point, 2 runs (10 atoms): 11 s (45 k-points) and 29 s (180 k-points) on 4 vCPUs (AMD EPYC).", "r²SCAN single point with band energies, 2 runs (10 atoms, 45 k-points): 12 s (bands at 16 k-points) and 25 s (bands at 77 k-points) on 4 vCPUs (AMD EPYC).", "r²SCAN+SOC single point with band energies (10 atoms, 45 k-points, with a search for the band edges over many further k-points): 49 s on 16 vCPUs (AMD EPYC).", "Together these used 34 vCPU-minutes.", "Of these, the runs added for a study of the band edges with spin–orbit coupling (methods run: r²SCAN, r²SCAN+SOC) used 18 vCPU-minutes.", "A calculation may also rest on runs that weren't added for it."]}}